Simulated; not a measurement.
{"formula": "BaHfGeO5", "space_group": "C2/c", "property": "infrared spectrum", "method": {"name": "r²SCAN, from the harmonic vibrations at Γ and the Born charges", "program": "dft", "known_error": "In our tests of r²SCAN on 200 measured infrared and Raman lines of 41 crystals, half of the frequencies were within 1.6% and nine in ten within 7%, soft ones worst, but no intensity was compared with a measurement."}, "notes": ["By symmetry, the optical modes are 9Ag + 12Bg, seen in Raman spectra alone; and 11Au + 13Bu, seen in infrared spectra alone.", "Only a few kinds of bond are examined in naming a mode's motion, so it may also stretch others.", "The lines are at their harmonic, transverse frequencies. Stability away from Γ wasn't calculated. Intensities are areas, averaged over directions and for a mole of the formula as it's written. A relative one has the largest as 100, and is null where symmetry forbids the line. Brackets give the direction of the field that is absorbed. Only the main shares of the kinetic energy are given.", "The values leave out spin–orbit coupling.", "The remaining notes are on the crystal's structure and ground state.", "The gap in r²SCAN is typically 20 to 30% too narrow, by our tests."], "values": {"infrared_active_lines": 24, "strongest_line_cm-1": 542, "its_intensity_km_per_mol": 1488, "total_intensity_km_per_mol": 7217, "highest_polar_longitudinal_frequency_cm-1": 790, "lines": [{"frequency_cm-1": 46, "symmetry": "Bg", "relative_intensity": null, "raman_active": true, "kinetic_energy": "Ba 78%"}, {"frequency_cm-1": 47, "symmetry": "Bu (⊥ b)", "relative_intensity": 3, "raman_active": false, "kinetic_energy": "Ba 59%, Hf 28%"}, {"frequency_cm-1": 81, "symmetry": "Bg", "relative_intensity": null, "raman_active": true, "kinetic_energy": "O 55%, Ge 23%, Ba 22%"}, {"frequency_cm-1": 104, "symmetry": "Au (∥ b)", "relative_intensity": 0, "raman_active": false, "kinetic_energy": "Hf 76%"}, {"frequency_cm-1": 112, "symmetry": "Bu (⊥ b)", "relative_intensity": 0, "raman_active": false, "kinetic_energy": "Hf 50%, Ba 37%"}, {"frequency_cm-1": 124, "symmetry": "Ag", "relative_intensity": null, "raman_active": true, "kinetic_energy": "Ba 80%"}, {"frequency_cm-1": 129, "symmetry": "Bu (⊥ b)", "relative_intensity": 10, "raman_active": false, "kinetic_energy": "O 42%, Hf 38%, Ba 16%"}, {"frequency_cm-1": 130, "symmetry": "Bg", "relative_intensity": null, "raman_active": true, "kinetic_energy": "Ba 85%"}, {"frequency_cm-1": 154, "symmetry": "Bu (⊥ b)", "relative_intensity": 14, "raman_active": false, "kinetic_energy": "O 34%, Hf 34%, Ge 22%"}, {"frequency_cm-1": 162, "symmetry": "Au (∥ b)", "relative_intensity": 0, "raman_active": false, "kinetic_energy": "Hf 49%, Ba 39%"}, {"frequency_cm-1": 189, "symmetry": "Bu (⊥ b)", "relative_intensity": 27, "raman_active": false, "kinetic_energy": "Hf 41%, O 39%"}, {"frequency_cm-1": 196, "symmetry": "Bu (⊥ b)", "relative_intensity": 15, "raman_active": false, "kinetic_energy": "Ge 40%, O 33%, Hf 16%", "motion": "shifts GeO₄ groups"}, {"frequency_cm-1": 201, "symmetry": "Ag", "relative_intensity": null, "raman_active": true, "kinetic_energy": "Ge 46%, O 36%, Ba 18%", "motion": "shifts GeO₄ groups"}, {"frequency_cm-1": 201, "symmetry": "Bg", "relative_intensity": null, "raman_active": true, "kinetic_energy": "O 58%, Ge 34%"}, {"frequency_cm-1": 206, "symmetry": "Au (∥ b)", "relative_intensity": 1, "raman_active": false, "kinetic_energy": "Hf 51%, O 42%"}, {"frequency_cm-1": 226, "symmetry": "Bg", "relative_intensity": null, "raman_active": true, "kinetic_energy": "O 63%, Ge 32%"}, {"frequency_cm-1": 232, "symmetry": "Au (∥ b)", "relative_intensity": 22, "raman_active": false, "kinetic_energy": "Ge 34%, Hf 33%, O 32%", "motion": "shifts GeO₄ groups"}, {"frequency_cm-1": 238, "symmetry": "Bu (⊥ b)", "relative_intensity": 4, "raman_active": false, "kinetic_energy": "O 92%", "motion": "turns GeO₄ groups"}, {"frequency_cm-1": 240, "symmetry": "Au (∥ b)", "relative_intensity": 17, "raman_active": false, "kinetic_energy": "O 69%, Hf 19%"}, {"frequency_cm-1": 254, "symmetry": "Bg", "relative_intensity": null, "raman_active": true, "kinetic_energy": "O 64%, Ge 35%"}, {"frequency_cm-1": 255, "symmetry": "Ag", "relative_intensity": null, "raman_active": true, "kinetic_energy": "O 92%", "motion": "turns GeO₄ groups"}, {"frequency_cm-1": 295, "symmetry": "Bu (⊥ b)", "relative_intensity": 9, "raman_active": false, "kinetic_energy": "O 92%", "motion": "turns GeO₄ groups"}, {"frequency_cm-1": 310, "symmetry": "Bg", "relative_intensity": null, "raman_active": true, "kinetic_energy": "O 97%", "motion": "turns GeO₄ groups"}, {"frequency_cm-1": 325, "symmetry": "Ag", "relative_intensity": null, "raman_active": true, "kinetic_energy": "O 98%", "motion": "bends GeO₄ groups"}, {"frequency_cm-1": 336, "symmetry": "Au (∥ b)", "relative_intensity": 40, "raman_active": false, "kinetic_energy": "O 82%"}, {"frequency_cm-1": 352, "symmetry": "Bu (⊥ b)", "relative_intensity": 33, "raman_active": false, "kinetic_energy": "O 73%, Ge 24%", "motion": "bends GeO₄ groups"}, {"frequency_cm-1": 374, "symmetry": "Ag", "relative_intensity": null, "raman_active": true, "kinetic_energy": "O 88%", "motion": "bends GeO₄ groups"}, {"frequency_cm-1": 379, "symmetry": "Au (∥ b)", "relative_intensity": 10, "raman_active": false, "kinetic_energy": "O 83%", "motion": "bends GeO₄ groups"}, {"frequency_cm-1": 388, "symmetry": "Au (∥ b)", "relative_intensity": 0, "raman_active": false, "kinetic_energy": "O 85%", "motion": "bends GeO₄ groups"}, {"frequency_cm-1": 401, "symmetry": "Ag", "relative_intensity": null, "raman_active": true, "kinetic_energy": "O 94%"}, {"frequency_cm-1": 407, "symmetry": "Bu (⊥ b)", "relative_intensity": 26, "raman_active": false, "kinetic_energy": "O 73%, Ge 23%", "motion": "bends GeO₄ groups"}, {"frequency_cm-1": 412, "symmetry": "Bg", "relative_intensity": null, "raman_active": true, "kinetic_energy": "O 79%, Ge 20%", "motion": "bends GeO₄ groups"}, {"frequency_cm-1": 433, "symmetry": "Au (∥ b)", "relative_intensity": 2, "raman_active": false, "kinetic_energy": "O 92%"}, {"frequency_cm-1": 446, "symmetry": "Bg", "relative_intensity": null, "raman_active": true, "kinetic_energy": "O 90%", "motion": "bends GeO₄ groups"}, {"frequency_cm-1": 477, "symmetry": "Ag", "relative_intensity": null, "raman_active": true, "kinetic_energy": "O 96%"}, {"frequency_cm-1": 542, "symmetry": "Bu (⊥ b)", "relative_intensity": 100, "raman_active": false, "kinetic_energy": "O 97%", "motion": "stretches Hf–O"}, {"frequency_cm-1": 657, "symmetry": "Bu (⊥ b)", "relative_intensity": 58, "raman_active": false, "kinetic_energy": "O 84%, Ge 15%", "motion": "stretches Ge–O antisymmetrically"}, {"frequency_cm-1": 674, "symmetry": "Au (∥ b)", "relative_intensity": 63, "raman_active": false, "kinetic_energy": "O 83%, Ge 17%", "motion": "stretches Ge–O antisymmetrically"}, {"frequency_cm-1": 684, "symmetry": "Bu (⊥ b)", "relative_intensity": 30, "raman_active": false, "kinetic_energy": "O 86%", "motion": "stretches Ge–O antisymmetrically"}, {"frequency_cm-1": 685, "symmetry": "Bg", "relative_intensity": null, "raman_active": true, "kinetic_energy": "O 88%", "motion": "stretches Ge–O antisymmetrically"}, {"frequency_cm-1": 688, "symmetry": "Bg", "relative_intensity": null, "raman_active": true, "kinetic_energy": "O 89%", "motion": "stretches Ge–O antisymmetrically"}, {"frequency_cm-1": 702, "symmetry": "Ag", "relative_intensity": null, "raman_active": true, "kinetic_energy": "O 86%", "motion": "stretches Ge–O antisymmetrically"}, {"frequency_cm-1": 771, "symmetry": "Au (∥ b)", "relative_intensity": 0, "raman_active": false, "kinetic_energy": "O 99%", "motion": "stretches Ge–O symmetrically"}, {"frequency_cm-1": 800, "symmetry": "Ag", "relative_intensity": null, "raman_active": true, "kinetic_energy": "O 100%", "motion": "stretches Ge–O symmetrically"}, {"frequency_cm-1": 858, "symmetry": "Bg", "relative_intensity": null, "raman_active": true, "kinetic_energy": "O 96%", "motion": "stretches Hf–O"}]}, "structure": {"cell": {"a": 7.142, "b": 9.547, "c": 7.619, "beta": 113.71}, "sites": [["Ba", "4e", 0, 0.3315, 0.25], ["Hf", "4a", 0, 0, 0], ["Ge", "4e", 0, 0.6875, 0.25], ["O", "4e", 0, 0.0649, 0.25], ["O", "8f", 0.0906, 0.206, 0.6108], ["O", "8f", 0.192, 0.425, 0.9054]], "relaxed_in": "r²SCAN", "starting_structure": "a calculated one from the Alexandria database"}, "ground_state": {"method": "r²SCAN", "program": "dft", "energy_above_hull_meV_per_atom": 9, "magnetic_order": "none"}, "notes_on_the_results": {"notes": ["The Born charges, as means over directions and each element's atoms, are 2.68 for Ba, 5.53 for Hf, 3.51 for Ge and −2.34 for O. A line's dipole needn't follow from the mean Born charges, since their principal values run from 4.55 to 6.51 for Hf and from −4.95 to −1.28 for O."]}, "run_times": {"this_property": ["r²SCAN DFPT Γ-point phonons, permittivity and Born charges with their ground state (16 atoms, 45 k-points, further k-points of its own for the field's response): 41 s on 16 vCPUs (AMD EPYC)."]}}